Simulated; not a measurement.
{"formula": "LaSi2P6", "space_group": "Cmc2_1", "property": "doping limits", "method": {"name": "r²SCAN supercells of the charged native defects, at one k-point, corrected for their size, and set against HSE06's band edges", "program": "VASP 6.6.1, with our DFT code for the band edges and the permittivity, and pydefect 0.10.1 for the correction", "known_error": "Where two crystals' limits differed by 0.75 eV or more, the one with the lower value had reached the higher measured carrier density in 26 of 26 p-type pairs, mostly against three oxides, and 36 of 47 n-type ones, and in wide gaps the limits can be too hopeful by 0.7 eV or more."}, "notes": ["A limit is the Fermi level at which the first of these native defects costs nothing, and says nothing of whether a dopant dissolves or is shallow."], "values": {"host_band_gap_eV": 1.46, "p_type_limit_above_valence_band_eV": -0.1, "n_type_limit_below_conduction_band_eV": 0.0, "growth_for_these_limits": "the best for each doping"}, "structure": {"cell": {"a": 10.183, "b": 28.373, "c": 10.474}, "sites": [["La", "4a", 0, 0.0413, 0], ["La", "4a", 0, 0.234, 0.4611], ["La", "4a", 0, 0.31, 0.9804], ["La", "4a", 0, 0.4187, 0.575], ["Si", "8b", 0.1608, 0.0807, 0.3981], ["Si", "8b", 0.1707, 0.4336, 0.2164], ["Si", "8b", 0.1712, 0.1785, 0.1899], ["Si", "8b", 0.1772, 0.1649, 0.8569], ["P", "4a", 0, 0.0429, 0.2981], ["P", "4a", 0, 0.0774, 0.7182], ["P", "4a", 0, 0.1554, 0.7239], ["P", "4a", 0, 0.2267, 0.1732], ["P", "4a", 0, 0.3173, 0.6979], ["P", "4a", 0, 0.3455, 0.3666], ["P", "4a", 0, 0.4257, 0.9362], ["P", "4a", 0, 0.4683, 0.113], ["P", "8b", 0.1537, 0.0478, 0.5964], ["P", "8b", 0.1553, 0.3547, 0.223], ["P", "8b", 0.1604, 0.458, 0.8238], ["P", "8b", 0.1653, 0.2669, 0.6898], ["P", "8b", 0.1995, 0.4707, 0.4014], ["P", "8b", 0.2035, 0.156, 0.3953], ["P", "8b", 0.2053, 0.1233, 0.0386], ["P", "8b", 0.2063, 0.2415, 0.8851]], "relaxed_in": "r²SCAN", "starting_structure": "a calculated one from the Materials Project"}, "ground_state": {"method": "r²SCAN", "program": "our DFT code", "energy_above_hull_meV_per_atom": 0, "magnetic_order": "none"}, "notes_on_the_results": {"notes": ["The limits are from vacancies of La, Si and P; interstitial La, Si and P; the antisites La on Si, La on P, Si on La, Si on P, P on La and P on Si. Of the sites of La, Si and P, only three each were calculated. Net charges are in brackets, with any spin. The elements' usual charges are no guide here, so each is taken with its electrons paired at growing charges of both signs, up to one that is too great for it, and beyond 4 only as far as its ions' full charges lead. One that involves only La keeps its usual charge, though. Unpaired electrons are tried where one of those states has a level for them. A listed state needn't be the defect's stable one anywhere in the gap, and at a high charge may include carriers that the host traps beside it. A defect that rebuilds its bonds in a way that wasn't calculated may cost less, which would make a limit too hopeful. The supercell has 72 atoms, and its images lie 10.2 Å apart. There, at one mean-value k-point, away from Γ, VASP relaxed 285 defect structures with PBEsol, and then, with r²SCAN, each defect's best at each charge that it held. A relaxation stops, often at its first step in the second functional, once it is predicted to gain under 4 meV more in the first or 8 meV in the second, and that gain is counted. One that runs out of steps may have up to 50 meV left. The size correction (after Kumagai and Oba) uses a static permittivity of 13.4 to 15.2 by axis.", "Aligned by the mean electrostatic potential, HSE06's valence-band top lies 0.22 eV below r²SCAN's, and its conduction-band bottom 0.13 eV above r²SCAN's, whose gap is 1.10 eV with the supercell's settings. The chemical potentials are bounded by the crystal's competing phases, calculated in our DFT code with r²SCAN at 0 K. Any lower form of its own formula is ignored.", "p-type limit: −0.10 eV, counted from the valence-band top into the gap, and so inside the band. Only with the Fermi level there would P on Si (+) cost nothing. By HSE06's edges that is too near the edge to tell whether p-type doping is hindered. This is in the growth that favours p-type doping most, with chemical potentials, counted from the elements at 0 K, of −3.63 eV for La, −0.17 eV for Si and −0.19 eV for P, in equilibrium with solid LaSiP₃ from the Materials Project and solid SiP from the Materials Project.", "In that growth, with the Fermi level at the valence-band top, the formation energies, in the order in which the donors would pin it, are 0.10 eV for P on Si (+), 0.84 eV for Si on La (3+), 0.89 eV for Si on La (2+, spin 1/2), 2.03 eV for interstitial Si (4+), 1.71 eV for interstitial Si (3+, spin 1/2), 1.19 eV for interstitial Si (2+), 2.63 eV for the Si vacancy (4+), 2.08 eV for the Si vacancy (3+, spin 1/2), 2.23 eV for La on Si (3+), 2.98 eV for La on P (4+), 2.33 eV for interstitial P (3+), 2.70 eV for La on P (3+, spin 1/2), 1.83 eV for the Si vacancy (2+), 5.70 eV for La on P (6+), 3.32 eV for interstitial La (3+), 1.25 eV for interstitial P (+), 2.53 eV for La on Si (2+, spin 1/2), 2.54 eV for La on P (2+), 2.61 eV for interstitial P (2+, spin 1/2), 1.31 eV for the P vacancy (+), 1.39 eV for Si on La (+), 2.85 eV for P on La (2+), 1.55 eV for the Si vacancy (+, spin 1/2), 1.69 eV for Si on P (+), 3.83 eV for interstitial La (2+, spin 1/2), 2.46 eV for La on Si (+), 2.55 eV for P on La (+, spin 1/2) and 2.78 eV for La on P (+, spin 1/2). Where a defect costs more at a greater charge, by these energies it never takes that charge with the Fermi level in the gap. P on Si (+) has 4 P at 2.17 to 2.24 Å, where Si had 4 P at 2.22 to 2.27 Å.", "n-type limit: 0.00 eV, counted from the conduction-band bottom into the gap, and so inside the band. Only with the Fermi level there would Si on P (−) cost nothing. By HSE06's edges that is too near the edge to tell whether n-type doping is hindered. This is in the growth that favours n-type doping most, with chemical potentials, counted from the elements at 0 K, of −4.14 eV for La, −0.44 eV for Si and −0.02 eV for P, in equilibrium with solid SiP₂ from the Materials Project and solid LaP₇ from the Materials Project.", "In that growth, with the Fermi level at the conduction-band bottom, the formation energies, in the order in which the acceptors would pin it, are 0.00 eV for Si on P (−), 0.12 eV for Si on P (3−), 0.27 eV for the P vacancy (3−), 0.49 eV for P on Si (3−), 0.50 eV for the La vacancy (3−), 1.02 eV for the Si vacancy (4−), 0.88 eV for the Si vacancy (3−, spin 1/2), 0.62 eV for the P vacancy (2−, spin 1/2), 1.32 eV for P on La (4−), 0.37 eV for P on Si (−), 1.11 eV for Si on La (3−), 1.96 eV for P on La (5−, spin 1/2), 0.83 eV for the Si vacancy (2−), 2.76 eV for P on La (6−), 2.35 eV for P on Si (5−), 3.44 eV for P on Si (7−), 0.99 eV for the La vacancy (2−, spin 1/2), 1.31 eV for P on La (2−), 2.30 eV for interstitial P (3−), 2.32 eV for La on Si (3−), 1.93 eV for interstitial Si (2−), 4.41 eV for interstitial Si (4−), 4.49 eV for La on P (4−), 1.14 eV for interstitial P (−), 1.22 eV for Si on La (−), 3.68 eV for interstitial Si (3−, spin 1/2), 3.99 eV for La on P (3−, spin 1/2), 1.44 eV for the P vacancy (−), 1.49 eV for the Si vacancy (−, spin 1/2), 3.74 eV for La on P (2−), 2.33 eV for La on Si (−) and 2.35 eV for interstitial Si (−, spin 1/2). Where a defect costs more at a greater charge, by these energies it never takes that charge with the Fermi level in the gap. Si on P (−) has 3 P at 2.25 Å, where P had 3 P at 2.19 to 2.21 Å.", "The P vacancy (3+), the P vacancy (2+), La on P (5+), Si on P (3+), Si on P (2+), P on La (4+), P on La (3+), P on Si (3+) and P on Si (2+) are left out, since each doesn't hold that charge here, and takes electrons from the valence band or from distant atoms. Interstitial P (2−), La on Si (2−), Si on La (2−), Si on P (2−), P on La (−), P on La (3−), P on Si (2−), P on Si (4−) and P on Si (6−) are left out, since each doesn't hold that charge here, and gives electrons to the conduction band or to distant atoms. Whether a defect holds a charge was tested only in PBEsol or r²SCAN, so a state that is left out might be held with the Fermi level between r²SCAN's band edge and HSE06's. Both limits lie beyond r²SCAN's own band edges, so such a state could pin the Fermi level sooner. A hole or an electron in a wide orbital that is made of a band's own states is taken to move with that band's edge from r²SCAN to HSE06. The formation energies above include that change, which is 0.45 eV for La on P (6+), 0.45 eV for Si on P (+), 0.45 eV for P on La (2+), 0.22 eV for P on La (+, spin 1/2), 0.26 eV for interstitial Si (4−), 0.13 eV for interstitial Si (3−, spin 1/2), 0.26 eV for interstitial P (3−), 0.26 eV for P on La (6−), 0.13 eV for P on La (5−, spin 1/2), 0.26 eV for P on Si (5−) and 0.26 eV for P on Si (7−).", "The remaining notes are on the crystal's structure and ground state.", "At its size, the gap in r²SCAN is typically 20 to 40% too narrow, by our tests, and can be under half the real one."]}, "run_times": {"this_property": ["Our DFT code, r²SCAN single point (72 atoms, 15 k-points): 26 s on 16 vCPUs (AMD EPYC).", "Our DFT code, HSE06 single point with band energies (72 atoms, 6 k-points, bands at 3 k-points): 45 min on 32 vCPUs (AMD EPYC).", "Our DFT code, r²SCAN single point with band energies (72 atoms, 15 k-points, bands at 4 k-points): 34 s on 16 vCPUs (AMD EPYC).", "Our DFT code, r²SCAN DFPT Γ-point phonons, permittivity and Born charges with their ground state (72 atoms, 3×3×3 k-mesh, further k-points of its own for the field's response): 34 min on 16 vCPUs (AMD EPYC).", "pydefect, finite-size charge corrections, 346 runs: 2 to 4 s each on 4 vCPUs, summing to 13 min.", "Its runs, timed or not, include those on the perfect crystal, and any on an element, but not those behind its hull of competing phases."]}}